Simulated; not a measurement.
{"formula": "ZrMo2O8", "space_group": "P-3m1", "property": "electric field gradients and quadrupole couplings", "method": {"name": "r²SCAN", "program": "dft", "known_error": "In our tests on 74 crystals, 83 quadrupole couplings of various elements lay typically 10% from the measured ones, and within 25% four times in five, though small ones can be far off."}, "notes": ["The gradients are for atoms at rest. Vzz is the tensor's principal value of largest size. A coupling is the size of eQVzz/h, for the isotope's tabulated quadrupole moment Q (Stone, IAEA, INDC(NDS)-0833, 2021). A site's number counts its element's sites in the structure's order.", "The remaining notes are on the crystal's structure and ground state.", "A real form can lie above another if it is made at high pressure or temperature. DFT can also misrank two forms, as r²SCAN puts rutile above anatase, and hcp Co above bcc.", "In a wide-gap oxide of Ti, V, Nb, Ta, Mo or W, the gap in r²SCAN is typically 0 to 15% below the measured edge of absorption, by our tests."], "caution": "The crystal's structure or ground state is in some doubt; see the notes after the results.", "values": {"sites": {"Zr": {"Vzz_1e21_V_per_m2": 0.8, "asymmetry": 0.01, "isotope": "91Zr", "quadrupole_coupling_size_MHz": 3.39, "highest_NQR_line_MHz": 1.02}, "Mo": {"Vzz_1e21_V_per_m2": -0.62, "asymmetry": 0.01, "isotope": "95Mo", "quadrupole_coupling_size_MHz": 0.331, "highest_NQR_line_MHz": 0.099}, "O1": {"Vzz_1e21_V_per_m2": 0.25, "asymmetry": 0.0, "Vzz_axis": "along c (towards a neighbouring Mo)", "isotope": "17O", "quadrupole_coupling_size_MHz": 0.152, "highest_NQR_line_MHz": 0.046}, "O2": {"Vzz_1e21_V_per_m2": 3.39, "asymmetry": 0.59, "Vzz_axis": "towards a neighbouring Mo", "isotope": "17O", "quadrupole_coupling_size_MHz": 2.1, "highest_NQR_line_MHz": 0.595}}}, "structure": {"cell": {"a": 5.878, "c": 6.153}, "sites": [["Zr", "1a", 0, 0, 0], ["Mo", "2d", "1/3", "2/3", 0.2897], ["O", "2d", "1/3", "2/3", 0.5659], ["O", "6i", 0.1678, 0.8322, 0.1929]], "relaxed_in": "r²SCAN", "starting_structure": "a calculated one from the Open Quantum Materials Database"}, "ground_state": {"method": "r²SCAN", "program": "dft", "energy_above_hull_meV_per_atom": 6, "magnetic_order": "none"}, "notes_on_the_results": {"notes": ["By Löwdin's projections, O1's p orbital along the axis of Vzz holds 1.51 electrons, and the two across it 1.57 each on average; O2's p orbital along the axis of Vzz holds 1.54 electrons, and the two across it 1.67 each on average. These counts move charge from anions to cations, so they compare only between sites with like neighbours, and to about 0.03 electron. In our tests an imbalance of under 0.2 electron followed the gradient poorly.", "The remaining notes are on the crystal's structure and ground state.", "The crystal's relaxation began in space group C2/m with 11 atoms in the primitive cell, and ended within 0.03 Å of the higher symmetry of space group P-3m1.", "The crystal lies 6 meV per atom above another structure of this formula, a measured one (COD 1540280) in space group C2/c."]}, "run_times": {"this_property": ["r²SCAN single point with electric field gradients (11 atoms, 240 k-points): 18 s on 4 vCPUs (AMD EPYC).", "r²SCAN single point (11 atoms, 240 k-points): 19 s on 4 vCPUs (AMD EPYC).", "Together these used 2.5 vCPU-minutes."]}}